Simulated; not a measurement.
{"formula": "TiRhPdZn", "space_group": "I-4m2", "property": "plasma frequency and Fermi velocity", "method": {"name": "r²SCAN", "program": "The DFT code and BoltzTraP2 26.3.1", "known_error": "In our tests on 28 metals, its plasma frequencies missed the measured ones by 13% in the median and were mostly too high, most of all in the magnets Fe and FeSn, at 1.7 and 2.6 times the measured."}, "notes": ["BoltzTraP2 interpolated the bands from 330 irreducible k-points. The sums over the Fermi surface are at 300 K, without spin–orbit coupling. The plasma frequency is Drude's, unscreened. All electrons are taken to have one mean free path λ, which isn't calculated. Correlations that make electrons heavier are left out."], "structure": {"cell": {"a": 4.054, "c": 6.91}, "sites": [["Ti", "2a", 0, 0, 0], ["Rh", "2c", 0, 0.5, 0.25], ["Pd", "2d", 0, 0.5, 0.75], ["Zn", "2b", 0, 0, 0.5]], "relaxed_in": "r²SCAN", "starting_structure": "a calculated one from the Alexandria database"}, "values": {"plasma_frequency_eV": 4.45, "rms_fermi_velocity_1e5_m_per_s": 5.6, "resistivity_times_mean_free_path_1e-16_ohm_m2": 14.2, "lowest_plasma_frequency_eV": 2.19, "highest_plasma_frequency_eV": 7.06, "resistivity_times_mean_free_path_along_best_axis_1e-16_ohm_m2": 5.71, "resistivity_times_mean_free_path_along_worst_axis_1e-16_ohm_m2": 54.3}, "ground_state": {"method": "r²SCAN", "program": "dft", "energy_above_hull_meV_per_atom": 19, "magnetic_order": "none"}, "notes_on_the_results": {"notes": ["The plasma frequency is 2.19 eV in the ab plane and 7.06 along c, with a root mean square of 4.45. On their own k-mesh, these sums have 0.34 states per eV and atom at the Fermi level.", "The resistivity times λ is 54.3 × 10⁻¹⁶ Ω m² in the ab plane and 5.71 along c, with a harmonic mean of 14.2."]}, "run_times": {"this_property": ["r²SCAN single point with band energies, 3 runs (4 atoms, 800 k-points): from 18 s (bands at 320 k-points) to 20 s (bands at 163 k-points) on 4 vCPUs (AMD EPYC), summing to 57 s.", "BoltzTraP2, band interpolation and Boltzmann transport, 2 runs (4 atoms, 4 bands): 6 s (163 irreducible k-points) and 7 s (330 irreducible k-points) on 4 vCPUs (AMD EPYC).", "Together these used 4.7 vCPU-minutes."]}}